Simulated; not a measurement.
{"formula": "CuZnGaSe3", "space_group": "Cm", "property": "point defect", "of": {"defect": "Cu on Zn's site"}, "method": {"name": "HSE06 supercell at one k-point, with the atoms held where r²SCAN left them after a search in PBEsol, and corrected for its size", "program": "VASP 6.6.1, with our DFT code for the band gap and the permittivities, our DFT code for the step to the valence-band top, and pydefect 0.10.1 for the correction", "known_error": "This sort of defect wasn't checked systematically, but donors' levels deeper than 0.1 eV were 0.3 eV from measured ones on average, and anion vacancies' 0.5 eV. Any check of this hybrid's levels against measurement, here or in the notes, used r²SCAN's step from the supercell's highest filled level to the valence-band top. None was repeated with the hybrid's own step, which is used here. That step is calculated in our DFT code, and is taken to be the same in VASP."}, "notes": ["Charges from +1 to −3 were calculated, in a supercell of 48 atoms whose images lie 9.7 Å apart. There, at one mean-value k-point, away from Γ, VASP relaxed 17 defect structures with PBEsol, and then, with r²SCAN, the best at each charge that the defect held. A relaxation stops, often at its first step in the second functional, once it is predicted to gain under 4 meV more in the first or 8 meV in the second, and that gain is counted. One that runs out of steps may have up to 50 meV left. The size correction (after Kumagai and Oba) uses a static permittivity of 10.3 to 10.9 by axis, from our DFT code's perturbation theory with r²SCAN. That functional gives this crystal a direct gap of only 0.43 eV, so the permittivity is a rough one, from a coarse k-mesh that avoids the points of high symmetry.", "Where Cu has a partly filled d or f shell, its levels are less sure, since its structures and spins come from semilocal functionals, and a hybrid too can misplace such a shell.", "Only the nearest neighbours are listed, so longer bonds may be left out.", "A shallow level's depth isn't the hybrid's own, since the model takes its mass and permittivity from the study in r²SCAN.", "The remaining notes are on the crystal's structure and ground state.", "r²SCAN puts Cu's and Ag's filled d levels too high, so such a compound's gap is typically 0.6 to 1.1 eV too narrow, and can close."], "values": {"host_band_gap_eV": 1.19, "stable_charges": [0, -1], "transition_levels": [{"charges": "0/-1", "above_valence_band_eV": 0.04, "below_conduction_band_eV": 1.15, "kind": "shallow acceptor"}]}, "structure": {"cell": {"a": 13.153, "b": 3.971, "c": 5.63, "beta": 115.33}, "sites": [["Cu", "2a", 0, 0, 0], ["Zn", "2a", 0.3358, 0, 0.3422], ["Ga", "2a", 0.6635, 0, 0.6838], ["Se", "2a", 0.1636, 0, 0.4212], ["Se", "2a", 0.4996, 0, 0.763], ["Se", "2a", 0.8347, 0, 0.0857]], "relaxed_in": "r²SCAN", "starting_structure": "a calculated one from the Materials Project"}, "ground_state": {"method": "r²SCAN", "program": "our DFT code", "energy_above_hull_meV_per_atom": 15, "magnetic_order": "none"}, "notes_on_the_results": {"notes": ["VASP then ran HSE06 on two of the defect's structures and on the perfect cell, with the atoms held. Those are the states that were stable in r²SCAN or might become so, with any other spin that lay lowest in PBEsol but that neither of the two could hold, and the hybrid hasn't tested any other charge. The valence-band top is the perfect cell's highest level, moved by HSE06's own step from its k-point to the true top, and the gap of 1.2 eV is HSE06's by our DFT code. The step from the perfect cell's highest filled level to the valence-band top is 0.52 eV, by two HSE06 runs in our DFT code on r²SCAN's structures: the perfect supercell at its one k-point, and the crystal's own cell on a k-mesh. Having only one k-point shifts that level, usually downwards through the exact exchange, and counting the step from it cancels that error.", "As the Fermi level rises through the gap, the defect's charge goes from 0 to −1. (0/−1) is shallow: no deeper state of its hole was found, and a hydrogen-like model with a calculated band mass of 0.37 free-electron masses binds it by roughly 0.045 eV. No positive state was found to be stable in the gap.", "Counting from the valence-band top, the study from r²SCAN's energies, in the same gap, has (0/−1) at 0.40 eV.", "At a charge of −1, it has 4 Se at 2.38 to 2.40 Å, where Zn had 4 Se at 2.43 to 2.49 Å."]}, "run_times": {"this_property": ["Our DFT code, r²SCAN single point (6 atoms, 64 k-points): 9 s on 4 vCPUs (AMD EPYC).", "Our DFT code, HSE06 single point with band energies (6 atoms, 135 k-points, bands at 3 k-points): 2.0 min on 16 vCPUs (AMD EPYC).", "Our DFT code, r²SCAN single point with band energies (6 atoms, 135 k-points, bands at 4 k-points): 13 s on 4 vCPUs (AMD EPYC).", "Our DFT code, r²SCAN DFPT permittivity and Born charges with their ground state (6 atoms, 72 k-points): 1.7 min on 16 vCPUs (AMD EPYC).", "Our DFT code, r²SCAN DFPT Γ-point phonons with their ground state (6 atoms, 72 k-points): 6.8 min on 16 vCPUs (AMD EPYC).", "pydefect, finite-size charge corrections, 19 runs: 2 to 3 s each on 4 vCPUs, summing to 40 s.", "Our DFT code, HSE06 single point of the perfect supercell for the step to the valence-band top (48 atoms, 1 k-point): 64 s on 16 vCPUs (Intel Xeon).", "Our DFT code, HSE06 single point with band edges for the step to the valence-band top (6 atoms, 175 k-points): 54 s on 16 vCPUs (Intel Xeon).", "Its runs, timed or not, include those on the perfect crystal, and the semilocal search for the defect's structures."]}}